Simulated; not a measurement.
{"formula": "Cd2TeSe", "space_group": "R3m", "property": "Pockels effect", "method": {"name": "r²SCAN perturbation theory for χ⁽²⁾, the Raman tensors and the Born charges, and r²SCAN+rVV10 finite displacements for the vibrations at Γ, in a clamped cell at 0 K and at low optical frequency", "program": "The DFT code, with our own scripts for combining those by Veithen, Gonze and Ghosez's formula", "known_error": "The error of these figures isn't known, since our tests against measurement counted no such run."}, "notes": ["If spin–orbit coupling, which this response leaves out, makes the real gap narrower than r²SCAN's is without it, the electrons' response is probably larger, and if it closes or inverts the gap these values don't hold.", "The remaining notes are on the crystal's structure and ground state.", "Without spin–orbit coupling, a narrow gap in r²SCAN+rVV10 of a compound of Sb, Te, Hg or Tl can be too wide as well as too narrow.", "With spin–orbit coupling a gap in r²SCAN+rVV10 is usually too narrow, so it needn't be nearer the real one than the gap without."], "caution": "Some of these results are doubtful; see the notes after them.", "structure": {"cell": {"a": 4.462, "c": 21.862}, "sites": [["Cd", "3a", 0, 0, 0], ["Cd", "3a", 0, 0, 0.4894], ["Te", "3a", 0, 0, 0.6184], ["Se", "3a", 0, 0, 0.1207]], "relaxed_in": "r²SCAN+rVV10", "starting_structure": "a calculated one from the Alexandria database"}, "values": {"largest_r_pm_per_V": null, "largest_n3r_pm_per_V": null, "largest_n3r_over_the_permittivity_along_the_field_pm_per_V": null}, "ground_state": {"method": "r²SCAN+rVV10", "program": "dft", "energy_above_hull_meV_per_atom": 19, "magnetic_order": "none"}, "notes_on_the_results": {"notes": ["This run failed a check, so its figures are only in these notes, as calculated, and aren't given as values. In r²SCAN+rVV10 the least direct gap is only 0.62 eV, under our limit of 0.7 eV, below which a response of third order depends strongly on the gap, and may not be converged.", "The electrons' response keeps r²SCAN's own gap, which is about 0.7 eV on its k-mesh, though a mesh can miss the band edges. The cell is clamped, as above its acoustic resonances, so the part that a piezoelectric strain adds is left out.", "r in pm/V, with its electrons' and its ions' parts in brackets, and x along a and z along c: r₃₃ = −6.00 (−5.94, −0.06), r₂₂ = +3.68 (+3.15, +0.54), r₁₃ = +2.15 (+1.59, +0.56), r₅₁ = +1.97 (+1.59, +0.38), and symmetry gives the rest.", "The largest coefficient for any polarisation of the light and direction of the field is 6.00 pm/V, for light polarised along c and a field along c. The clamped permittivity along that field is 10.4.", "Of that coefficient, taken as positive, the electrons give +5.94 pm/V and the ions +0.06. The ions' largest parts come from the vibrations at 178 cm⁻¹ (+0.55 pm/V, with its kinetic energy 66% on Se and 30% on Cd), 145 cm⁻¹ (−0.28 pm/V, with 60% on Te and 40% on Cd) and 115 cm⁻¹ (−0.22 pm/V, with 78% on Cd and 15% on Se).", "The electrons' refractive index n at low frequency is 2.685 for light polarised across c and 2.683 along it. A field E changes the refractive index n by −n³rE/2.", "The product n³r reaches 116 pm/V, for about the same light and field as r.", "The ratio of n³r to the clamped permittivity along the field reaches 11.1 pm/V, for about the same light and field as r."]}, "run_times": {"this_property": ["r²SCAN DFPT Raman tensors and χ⁽²⁾ with their ground state (4 atoms, 5×5×5 k-mesh, 12×12×12 k-mesh for the density and further k-points of its own for the field's response): 3.7 min on 16 vCPUs (AMD EPYC).", "r²SCAN+rVV10 finite-difference Γ-point phonons with their ground state (4 atoms, 338 k-points): 33 s on 16 vCPUs (AMD EPYC).", "r²SCAN DFPT permittivity and Born charges with their ground state (4 atoms, 338 k-points, further k-points of its own for the field's response): 39 s on 16 vCPUs (AMD EPYC).", "Together these used 78 vCPU-minutes."]}}